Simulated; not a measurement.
{"formula": "LiAgSn2Br6", "space_group": "R3", "property": "band gap", "method": {"name": "HSE06, without phonons or spin–orbit coupling, but for the values that name the coupling", "program": "dft", "known_error": "In our tests on 80 compounds of Cu or Ag, HSE06 missed the measured gap by 0.35 eV on average, and was usually too narrow."}, "notes": ["HSE06's band edges were sought on its k-mesh, at points where the ground state's bands lie at or near their edges, and where its own levels pointed to a narrower gap. So a place that symmetry doesn't fix is usually taken from those bands, and is only rough.", "The change that spin–orbit coupling makes to the gap is from HSE06 made self-consistent with it.", "If this is a halide perovskite, its gap with the coupling is far too narrow: in our tests by 0.5 eV with germanium, and in static cubic cells by 1.1 to 2.1 with tin and 1.5 with lead.", "Coordinates of k are in the reciprocal axes of the conventional cell."], "structure": {"cell": {"a": 7.365, "c": 19.167}, "sites": [["Li", "3a", 0, 0, 0], ["Ag", "3a", 0, 0, 0.4961], ["Sn", "3a", 0, 0, 0.1916], ["Sn", "3a", 0, 0, 0.6875], ["Br", "9b", 0.0049, 0.3931, 0.2634], ["Br", "9b", 0.0252, 0.6295, 0.7619]], "relaxed_in": "r²SCAN+rVV10", "starting_structure": "a calculated one from the Alexandria database"}, "values": {"band_gap_eV": 3.39, "gap_type": "indirect", "valence_top_at": "Γ", "conduction_bottom_at": "near k = (0.02, 0.31, 0.48)", "least_direct_gap_eV": 3.53, "least_direct_gap_at": "near k = (0, 0.17, 0.17)", "band_gap_with_spin_orbit_eV": 3.24, "gap_type_with_spin_orbit": "direct, or nearly so", "least_direct_gap_with_spin_orbit_eV": 3.24}, "ground_state": {"method": "r²SCAN+rVV10", "program": "dft", "energy_above_hull_meV_per_atom": 36, "band_gap_eV": 2.95, "band_gap_with_spin_orbit_eV": 2.79, "magnetic_order": "none"}, "run_times": {"this_property": ["HSE06 single point with band energies, 2 runs (10 atoms): 25 s (3×3×3 k-mesh, bands at 6 k-points) and 30 s (16 k-points, bands at 4 k-points) on 16 vCPUs (Intel Xeon).", "HSE06+SOC single point with band energies (10 atoms, 16 k-points, bands at 4 k-points): 5.2 min on 16 vCPUs (Intel Xeon).", "Together these used 98 vCPU-minutes."]}}